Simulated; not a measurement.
{"formula": "TlMn2SbCl8", "space_group": "C2/m", "property": "relaxed structure and formation energy", "method": {"name": "r²SCAN+U+rVV10 (U = 1.7 eV on Mn)", "program": "our DFT code", "known_error": "On oxides and halides with a U in our tests, it missed measured formation enthalpies by 0.03 eV per atom and volumes by 2% on average. Its competing phases and elements may have used any of our builds. Put on one zero, their energies agreed within 0.13 meV per atom in nine of ten, but about one magnetic run in fifty ended in another state."}, "notes": ["A learned potential took the relaxation's first steps, and DFT finished it. No distortion of lower symmetry was looked for, except any that an order of spins or orbitals brings, so the crystal may be unstable against one.", "The values with spin–orbit coupling rest on a further run, with no atom moved and the spins started along c. All the others leave it out. In our tests on six compounds, our DFT code and VASP differed by 0.01 eV per atom on average in the coupling's effect on the formation energy.", "The hull is built from a list of measured and predicted phases of these elements, in the same method. Most of those were relaxed by a learned potential and then loosely by DFT, which in a few left the potential's cell as it was.", "The energies of the metals with a U, and of O₂, F₂ and Cl₂, each have a shift that is fitted to measured formation enthalpies.", "A label such as Cl1 counts that element's sites, in the structure's order.", "The formation energy is relative to hcp Tl, Mn's fitted energy, rhombohedral Sb and Cl₂'s fitted energy.", "Our list of phases has no other structure of this formula, so none was compared.", "Its gap is called direct or indirect in the zone of the magnetic cell, which is twice as large as the crystal's primitive cell and folds its bands.", "In our tests on five chlorides and bromides, the gap in r²SCAN with a U was up to 1.5 eV too narrow.", "With spin–orbit coupling a gap in r²SCAN+U+rVV10 is usually too narrow, so it needn't be nearer the real one than the gap without.", "r²SCAN+U+rVV10 can choose the wrong magnetic order, or give one to a crystal that really has none."], "caution": "Some of these results are doubtful; see the notes after them.", "structure": {"cell": {"a": 13.771, "b": 7.022, "c": 7.235, "beta": 106}, "sites": [["Tl", "2a", 0, 0, 0], ["Mn", "4i", 0.2148, 0, 0.6527], ["Sb", "2d", 0, 0.5, 0.5], ["Cl", "4i", 0.188, 0, 0.3269], ["Cl", "4i", 0.3961, 0, 0.7691], ["Cl", "8j", 0.1121, 0.246, 0.7441]], "relaxed_in": "r²SCAN+U+rVV10 (U = 1.7 eV on Mn)", "before_relaxation": {"source": "a calculated one from the Alexandria database", "space_group": "C2/m", "cell": {"a": 13.38, "b": 7.513, "c": 7.886, "beta": 97.46}, "sites": [["Tl", "2a", 0, 0, 0], ["Mn", "4i", 0.1821, 0, 0.5855], ["Sb", "2d", 0, 0.5, 0.5], ["Cl", "4i", 0.1716, 0, 0.2979], ["Cl", "4i", 0.3557, 0, 0.7083], ["Cl", "8j", 0.0963, 0.2451, 0.7035]]}}, "values": {"formation_energy_eV_per_atom": -1.227, "energy_above_hull_meV_per_atom": 136, "band_gap_eV": 2.65, "gap_is_direct": true, "least_direct_gap_eV": 2.65, "density_g_per_cm3": 3.55, "volume_Å3_per_atom": 28.02, "magnetic_order": "antiferromagnetic", "kind_of_order_is_decided_in_this_method": true, "net_moment_μB_per_formula_unit": 0.0, "formation_energy_with_spin_orbit_eV_per_atom": -1.208, "band_gap_with_spin_orbit_eV": 2.54, "dimensions_of_bonding": 3, "is_polar": false, "nearest_neighbours_Å": {"Mn–Cl": 2.28, "Sb–Cl": 2.68, "Tl–Cl": 2.99}, "neighbours": {"Tl": "6 Cl (2 at 2.99 and 4 at 3.22 Å)", "Mn": "4 Cl (1 at 2.28, 1 at 2.41 and 2 at 2.44 Å) [MnCl₄ tetrahedron, angles 90 to 122°]", "Sb": "6 Cl (4 at 2.68 and 2 at 2.72 Å) [SbCl₆ octahedron, angles 81 to 99°]", "Cl1": "1 Mn at 2.28 Å and 1 Tl at 2.99 Å (Mn–Cl–Tl 132°)", "Cl2": "1 Mn at 2.41 Å and 1 Sb at 2.72 Å (Mn–Cl–Sb 117°)", "Cl3": "1 Mn at 2.44 Å, 1 Sb at 2.68 Å (Mn–Cl–Sb 124°) and 1 Tl at 3.22 Å"}, "lowest_mixture_of_other_formulas": [{"formula": "TlMnCl3", "space_group": "Pnma", "share_of_atoms": 0.417, "formation_energy_eV_per_atom": -1.48, "structure_is_from": "the Materials Project"}, {"formula": "SbCl3", "space_group": "Pnma", "share_of_atoms": 0.333, "formation_energy_eV_per_atom": -1.015, "structure_is_from": "the Materials Project"}, {"formula": "MnCl2", "space_group": "R-3m", "share_of_atoms": 0.25, "formation_energy_eV_per_atom": -1.635, "structure_is_from": "the Materials Project"}], "energy_above_that_mixture_meV_per_atom": 136}, "notes_on_the_results": {"notes": ["The crystal's relaxation moved far from the starting structure.", "Through its 6 Cl, Tl shares edges with 2 Mn, and corners with 2 Mn and 4 Sb. Through its 4 Cl, Mn shares an edge with 1 Tl, and corners with 1 Tl and 3 Sb. Through its 6 Cl, Sb shares corners with 4 Tl and 6 Mn.", "Occupations of the d shells' natural orbitals, out of 1 for each spin, with U = 1.7 eV on Mn: Mn, majority 1.00 × 2, 0.99 × 3 and minority 0.09, 0.07, 0.06, 0.04, 0.03."]}, "run_times": {"relaxation_and_ground_state": ["The learned potential PET-OMat, first guess at the structure, which DFT may not use (12 atoms): 7 s on 4 vCPUs (Intel Xeon).", "Our DFT code, r²SCAN+U+rVV10 single point, 7 runs (12 atoms, spin-polarised): from 16 s (3×3×3 k-mesh, light settings) to 38 s (3×3×3 k-mesh) on 4 vCPUs (Intel Xeon), summing to 2.5 min.", "Our DFT code, r²SCAN+U+rVV10 single point, 17 runs (spin-polarised, light settings): from 6 s (24 atoms, 15 k-points) to 20 s (24 atoms, 30 k-points) on 16 vCPUs (Intel Xeon), summing to 3.2 min.", "Our DFT code, r²SCAN+U+rVV10 relaxation, 5 runs (spin-polarised): from 12 s (12 atoms, 30 k-points, 2 steps) to 70 s (24 atoms, 72 k-points, 2 steps) on 16 vCPUs (Intel Xeon), summing to 2.7 min.", "Our DFT code, r²SCAN+U+rVV10 single point with band energies, 3 runs (24 atoms, spin-polarised): from 22 s (12 k-points, bands at 13 k-points) to 1.9 min (72 k-points, bands at 64 k-points) on 16 vCPUs (Intel Xeon), summing to 3.3 min.", "Our DFT code, r²SCAN+U+rVV10+SOC single point with band energies, 2 runs (24 atoms, 12 k-points): 38 s (with a search for the band edges over many further k-points) and 59 s (bands at 13 k-points) on 16 vCPUs (Intel Xeon).", "Together these used 3.0 vCPU-hours."]}}